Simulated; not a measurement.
{"formula": "ZnV2O4", "space_group": "I4_1/a", "property": "shifts of the vibrations at Γ with pressure", "method": {"name": "harmonic modes at Γ, from force constants by displacements in r²SCAN+U, in cells with 2% less and more volume, with the shape and atoms relaxed, in the same magnetic order", "program": "The DFT code, with our own scripts for the modes and their slopes", "known_error": "We haven't tested a magnet's slopes against measurement, but in 14 insulators without moments, half of 62 measured slopes, all under 10 cm⁻¹ per GPa, were met within 0.4."}, "notes": ["A Grüneisen parameter is −d ln ν/d ln V, and a slope is that times the frequency over the bulk modulus, both at zero pressure and 0 K.", "In our tests, two codes' Grüneisen parameters differed by up to 0.15 for lines above 170 cm⁻¹, and mostly by up to 0.4 for those from 90 to 150, and none under 90 was compared. For a line near 90 cm⁻¹ that pressure softens fast, they were −5.9 and −4.4.", "Polar modes are taken at their transverse frequencies.", "The magnetic order lowers the symmetry, and so splits some lines. Their means are given.", "The remaining notes are on the crystal's structure and ground state.", "In our tests on oxides, the gap in r²SCAN with a U missed measured ones by 0.5 eV on average, and was about as often too wide as too narrow.", "r²SCAN+U can choose the wrong magnetic order, or give one to a crystal that really has none.", "With a U, an order of the d orbitals can distort a crystal far more than it really does."], "values": {"highest_mode_slope_cm-1_per_GPa": 5.0, "highest_mode_gruneisen_parameter": 1.4, "least_gruneisen_parameter_of_modes_from_50_cm-1": -0.2, "modes": [{"frequency_cm-1": 169, "symmetry": "Au", "allowed_in": "infrared", "gruneisen_parameter": -0.2, "slope_cm-1_per_GPa": -0.2, "kinetic_energy_and_motion": "Zn 50%, V 34%, O 16%"}, {"frequency_cm-1": 169, "symmetry": "Eu", "allowed_in": "infrared", "gruneisen_parameter": 0.1, "slope_cm-1_per_GPa": 0.1, "kinetic_energy_and_motion": "Zn 47%, V 38%, O 15%"}, {"frequency_cm-1": 182, "symmetry": "Bg", "allowed_in": "Raman", "gruneisen_parameter": 1.19, "slope_cm-1_per_GPa": 1.1, "kinetic_energy_and_motion": "Zn 96%"}, {"frequency_cm-1": 182, "symmetry": "Eu", "allowed_in": "infrared", "gruneisen_parameter": -0.1, "slope_cm-1_per_GPa": -0.1, "kinetic_energy_and_motion": "V 79%, O 18%"}, {"frequency_cm-1": 182, "symmetry": "Eg", "allowed_in": "Raman", "gruneisen_parameter": 1.29, "slope_cm-1_per_GPa": 1.2, "kinetic_energy_and_motion": "Zn 96%"}, {"frequency_cm-1": 197, "symmetry": "Bu", "allowed_in": "neither Raman nor infrared", "gruneisen_parameter": -0.05, "slope_cm-1_per_GPa": -0.1, "kinetic_energy_and_motion": "V 82%, O 18%"}, {"frequency_cm-1": 260, "symmetry": "Bu", "allowed_in": "neither Raman nor infrared", "gruneisen_parameter": 0.8, "slope_cm-1_per_GPa": 1.1, "kinetic_energy_and_motion": "V 97%"}, {"frequency_cm-1": 270, "symmetry": "Au", "allowed_in": "infrared", "gruneisen_parameter": 0.77, "slope_cm-1_per_GPa": 1.1, "kinetic_energy_and_motion": "V 95%"}, {"frequency_cm-1": 336, "symmetry": "Au", "allowed_in": "infrared", "gruneisen_parameter": 1.32, "slope_cm-1_per_GPa": 2.3, "kinetic_energy_and_motion": "V 66%, Zn 20%"}, {"frequency_cm-1": 342, "symmetry": "Eu", "allowed_in": "infrared", "gruneisen_parameter": 1.22, "slope_cm-1_per_GPa": 2.2, "kinetic_energy_and_motion": "V 64%, Zn 20%, O 16%"}, {"frequency_cm-1": 354, "symmetry": "Eg", "allowed_in": "Raman", "gruneisen_parameter": 1.67, "slope_cm-1_per_GPa": 3.1, "kinetic_energy_and_motion": "O 100%; stretches V–O"}, {"frequency_cm-1": 362, "symmetry": "Ag", "allowed_in": "Raman", "gruneisen_parameter": 1.36, "slope_cm-1_per_GPa": 2.6, "kinetic_energy_and_motion": "O 100%; stretches V–O"}, {"frequency_cm-1": 398, "symmetry": "Bu", "allowed_in": "neither Raman nor infrared", "gruneisen_parameter": 0.55, "slope_cm-1_per_GPa": 1.2, "kinetic_energy_and_motion": "V 64%, O 36%"}, {"frequency_cm-1": 410, "symmetry": "Bg", "allowed_in": "Raman", "gruneisen_parameter": 1.25, "slope_cm-1_per_GPa": 2.7, "kinetic_energy_and_motion": "O 100%; stretches V–O"}, {"frequency_cm-1": 417, "symmetry": "Ag", "allowed_in": "Raman", "gruneisen_parameter": 1.27, "slope_cm-1_per_GPa": 2.8, "kinetic_energy_and_motion": "O 100%; stretches V–O"}, {"frequency_cm-1": 418, "symmetry": "Bu", "allowed_in": "neither Raman nor infrared", "gruneisen_parameter": 1.4, "slope_cm-1_per_GPa": 3.1, "kinetic_energy_and_motion": "O 54%, V 46%; stretches V–O"}, {"frequency_cm-1": 418, "symmetry": "Eu", "allowed_in": "infrared", "gruneisen_parameter": 1.71, "slope_cm-1_per_GPa": 3.8, "kinetic_energy_and_motion": "O 76%, V 23%; stretches V–O"}, {"frequency_cm-1": 423, "symmetry": "Au", "allowed_in": "infrared", "gruneisen_parameter": 1.68, "slope_cm-1_per_GPa": 3.8, "kinetic_energy_and_motion": "O 67%, V 33%; stretches V–O"}, {"frequency_cm-1": 455, "symmetry": "Eu", "allowed_in": "infrared", "gruneisen_parameter": 1.52, "slope_cm-1_per_GPa": 3.7, "kinetic_energy_and_motion": "O 68%, V 32%; stretches V–O"}, {"frequency_cm-1": 472, "symmetry": "Bu", "allowed_in": "neither Raman nor infrared", "gruneisen_parameter": 1.16, "slope_cm-1_per_GPa": 2.9, "kinetic_energy_and_motion": "O 97%; stretches V–O"}, {"frequency_cm-1": 477, "symmetry": "Au", "allowed_in": "infrared", "gruneisen_parameter": 1.12, "slope_cm-1_per_GPa": 2.8, "kinetic_energy_and_motion": "O 94%; stretches V–O"}, {"frequency_cm-1": 483, "symmetry": "Eg", "allowed_in": "Raman", "gruneisen_parameter": 1.69, "slope_cm-1_per_GPa": 4.3, "kinetic_energy_and_motion": "O 97%"}, {"frequency_cm-1": 486, "symmetry": "Bg", "allowed_in": "Raman", "gruneisen_parameter": 1.71, "slope_cm-1_per_GPa": 4.4, "kinetic_energy_and_motion": "O 97%"}, {"frequency_cm-1": 568, "symmetry": "Bg", "allowed_in": "Raman", "gruneisen_parameter": 1.19, "slope_cm-1_per_GPa": 3.6, "kinetic_energy_and_motion": "O 99%; stretches V–O"}, {"frequency_cm-1": 591, "symmetry": "Au", "allowed_in": "infrared", "gruneisen_parameter": 1.8, "slope_cm-1_per_GPa": 5.7, "kinetic_energy_and_motion": "O 77%, V 22%; stretches V–O and Zn–O"}, {"frequency_cm-1": 593, "symmetry": "Eg", "allowed_in": "Raman", "gruneisen_parameter": 1.3, "slope_cm-1_per_GPa": 4.1, "kinetic_energy_and_motion": "O 99%"}, {"frequency_cm-1": 601, "symmetry": "Eu", "allowed_in": "infrared", "gruneisen_parameter": 1.77, "slope_cm-1_per_GPa": 5.6, "kinetic_energy_and_motion": "O 79%, V 21%; stretches V–O and Zn–O"}, {"frequency_cm-1": 646, "symmetry": "Bu", "allowed_in": "neither Raman nor infrared", "gruneisen_parameter": 1.65, "slope_cm-1_per_GPa": 5.7, "kinetic_energy_and_motion": "O 91%; stretches V–O and Zn–O"}, {"frequency_cm-1": 679, "symmetry": "Ag", "allowed_in": "Raman", "gruneisen_parameter": 1.4, "slope_cm-1_per_GPa": 5.0, "kinetic_energy_and_motion": "O 100%; stretches Zn–O and V–O"}], "bulk_modulus_GPa": 188, "percent_change_of_axes_for_1_percent_of_volume": {"a": 0.34, "c": 0.32}}, "structure": {"origin_choice": 2, "cell": {"a": 5.976, "c": 8.332}, "sites": [["Zn", "4a", 0, 0.25, 0.125], ["V", "8d", 0, 0, 0.5], ["O", "16f", 0.0077, 0.0194, 0.7397]], "relaxed_in": "r²SCAN+U (U = 1 eV on V)", "starting_structure": "a measured one from the Crystallography Open Database"}, "ground_state": {"method": "r²SCAN+U", "program": "dft", "energy_above_hull_meV_per_atom": 0, "magnetic_order": "antiferromagnetic"}, "notes_on_the_results": {"notes": ["A separate calculation of its harmonic spectrum, by frozen waves, found no imaginary mode at its own wavevectors.", "The remaining notes are on the crystal's structure and ground state.", "The crystal's relaxation began in space group Fd-3m with 14 atoms in the primitive cell, and didn't keep that symmetry."]}, "run_times": {"this_property": ["r²SCAN+U relaxation in a fixed cell, 5 runs (28 atoms, 150 k-points, spin-polarised): from 28 s (1 step) to 76 s (6 steps) on 16 vCPUs (AMD EPYC), summing to 3.9 min.", "r²SCAN+U finite-difference Γ-point phonons with their ground state, 3 runs (28 atoms, 64 k-points, spin-polarised): 43 to 44 min each on 16 vCPUs (AMD EPYC), summing to 2.2 h.", "Together these used 36 vCPU-hours."]}}